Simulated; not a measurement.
{"formula": "Na8Bi2Te", "space_group": "Immm", "property": "Bader charges", "method": {"name": "r²SCAN+rVV10, with Bader's analysis of the density", "program": "our DFT code", "known_error": "In our tests on over 100 crystals, our DFT code's and VASP's mean charges of an element differed by 0.01 e in the median, and by about 0.3 e at most, in perchlorates, where our DFT code's match a calculation with all the electrons."}, "notes": ["A Bader charge is not an oxidation state: in a salt it's usually smaller, and in an alloy it also counts how the atoms share the space.", "Our own script averages the atoms' charges, and gives any maximum of the density on a bond between two like atoms of a non-metal or metalloid to those atoms.", "The values leave out spin–orbit coupling.", "The remaining notes are on the crystal's structure and ground state.", "The ground state's two gaps alone don't show whether spin–orbit coupling has inverted the bands.", "Without spin–orbit coupling, the gap in r²SCAN+rVV10 of a compound of Pb, Bi or Po can be far wider than the real one, as it is in PbTe and Bi₂Te₃.", "With spin–orbit coupling a gap in r²SCAN+rVV10 is usually too narrow, unless the bands are inverted, so it needn't be nearer the real one than the gap without."], "structure": {"cell": {"a": 5.331, "b": 7.349, "c": 16.029}, "sites": [["Na", "4g", 0, 0.276, 0], ["Na", "4i", 0, 0, 0.1848], ["Na", "8l", 0, 0.2354, 0.3488], ["Bi", "4j", 0.5, 0, 0.3222], ["Te", "2b", 0, 0.5, 0.5]], "relaxed_in": "r²SCAN+rVV10", "starting_structure": "a calculated one from the Alexandria database"}, "values": {"mean_charges_e": {"Na": 0.78, "Bi": -2.27, "Te": -1.74}, "mean_basin_volumes_Å3": {"Na": 11.5, "Bi": 75.6, "Te": 70.4}}, "ground_state": {"method": "r²SCAN+rVV10", "program": "our DFT code", "energy_above_hull_meV_per_atom": 17, "magnetic_order": "none"}, "run_times": {"this_property": ["Our DFT code, r²SCAN+rVV10 single point with Bader charges (11 atoms, 135 k-points): 32 s on 4 vCPUs (Intel Xeon)."]}}